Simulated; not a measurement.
{"formula": "CaIrO3", "space_group": "Cmcm", "property": "vacancy", "of": {"defect": "Ca vacancy", "charge": 0}, "method": {"name": "r²SCAN supercell, relaxed in a fixed cell", "program": "dft", "known_error": "In 25 pure metals the vacancy's energy was 0.3 eV from the measured one on average and up to 1.1 eV off; no alloy or metallic compound was checked, and of magnetic compounds only two oxides, whose O vacancies were 0.3 and 0.9 eV too high."}, "notes": ["It is in an antiferromagnetic supercell of 100 atoms that repeats every 9.3 Å.", "In the compound the chemical potential of Ca is at most its element's, and wherever it is lower, the vacancy costs less by as much.", "The values leave out spin–orbit coupling.", "The remaining notes are on the crystal's structure and ground state.", "Without a U, r²SCAN can turn an insulating oxide or halide with moments into a metal.", "The magnetic orders were compared without spin–orbit coupling, which is strong on Ir, and can change which is lowest.", "r²SCAN can give a metal moments that are too large, or that the real one lacks, and can choose the wrong order."], "caution": "The crystal's structure or ground state is in some doubt; see the notes after the results.", "values": {"formation_energy_with_its_atom_put_in_its_element_eV": 6.4, "the_same_with_no_atom_moved_eV": 7.18, "element_as": "fcc Ca (space group Fm-3m)", "change_of_net_moment_muB": 0.0}, "structure": {"cell": {"a": 3.17, "b": 9.777, "c": 7.288}, "sites": [["Ca", "4c", 0, 0.2483, 0.25], ["Ir", "4a", 0, 0, 0], ["O", "4c", 0, 0.9217, 0.25], ["O", "8f", 0, 0.3745, 0.5506]], "relaxed_in": "r²SCAN", "starting_structure": "a measured one from the Crystallography Open Database"}, "ground_state": {"method": "r²SCAN", "program": "dft", "energy_above_hull_meV_per_atom": 0, "magnetic_order": "antiferromagnetic", "kind_of_order_is_decided_in_this_method": false}, "notes_on_the_results": {"notes": ["A magnetic order or a slight distortion makes its Ca atoms unlike, and this is the cheapest that was calculated.", "Relaxing moves the nearest atoms: 8 O by 0.08 Å outwards on average.", "A learned potential (PET-OMat) gave DFT its first guesses, and found no other low minimum by pushing the atoms around this vacancy. Also relaxed: another Ca, 0.02 eV higher (its largest move is Ca's 0.24 Å).", "The remaining notes are on the crystal's structure and ground state.", "Learned potentials relaxed some other structures of this formula and put them higher, and DFT didn't calculate them, so one may still be lower.", "The magnetic order is undecided, since the lowest states are too close to rank with confidence.", "Spin–orbit coupling takes the ground state's density of states at the Fermi level from 0.24 to 0.34 per eV per atom."]}, "run_times": {"this_property": ["The learned potential PET-OMat, relaxations of a supercell with a vacancy (99 atoms, 2 defect positions): 61 s on 16 vCPUs (AMD EPYC).", "r²SCAN relaxation in a fixed cell, 3 runs (18 k-points, spin-polarised, 4 steps): from 13 min to 21 min (both of those: 99 atoms) on 16 vCPUs, summing to 47 min.", "r²SCAN single point, 3 runs (spin-polarised): from 3.9 min (20 atoms, 720 k-points) to 8.4 min (99 atoms, 18 k-points) on 16 vCPUs, summing to 18 min.", "r²SCAN single point (20 atoms, 90 k-points, spin-polarised): 37 s on 4 vCPUs (AMD EPYC).", "r²SCAN single point, 2 runs (99 atoms, 144 k-points, spin-polarised): 18 to 23 min each on 32 vCPUs (AMD EPYC).", "Together these used 39 vCPU-hours.", "Its runs, timed or not, include those on the perfect crystal, but not any shared ones behind its element's energy."]}}